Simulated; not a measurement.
{"formula": "K2Cr3O10", "space_group": "P2_1/c", "property": "electric field gradients and quadrupole couplings", "method": {"name": "r²SCAN", "program": "dft", "known_error": "In our tests on 74 crystals, 83 quadrupole couplings of various elements lay typically 10% from the measured ones, and within 25% four times in five, though small ones can be far off."}, "notes": ["The gradients are for atoms at rest. Vzz is the tensor's principal value of largest size. A coupling is the size of eQVzz/h, for the isotope's tabulated quadrupole moment Q (Stone, IAEA, INDC(NDS)-0833, 2021). A site's number counts its element's sites in the structure's order.", "The remaining notes are on the crystal's structure and ground state.", "The gap in r²SCAN is typically 20 to 30% too narrow, by our tests."], "caution": "Some of these results are doubtful; see the notes after them.", "values": {"sites": {"K1": {"Vzz_1e21_V_per_m2": -1.45, "asymmetry": 0.76, "Vzz_axis": "at 15° to its shortest bond (to O)", "isotope": "39K", "quadrupole_coupling_size_MHz": 2.11, "highest_NQR_line_MHz": 1.15}, "K2": {"Vzz_1e21_V_per_m2": 1.53, "asymmetry": 0.56, "Vzz_axis": "towards a neighbouring O", "isotope": "39K", "quadrupole_coupling_size_MHz": 2.23, "highest_NQR_line_MHz": 1.17}, "Cr1": {"Vzz_1e21_V_per_m2": 4.23, "asymmetry": 0.12, "isotope": "53Cr", "quadrupole_coupling_size_MHz": 15.3, "highest_NQR_line_MHz": 7.68}, "Cr2": {"Vzz_1e21_V_per_m2": -2.44, "asymmetry": 0.45, "isotope": "53Cr", "quadrupole_coupling_size_MHz": 8.84, "highest_NQR_line_MHz": 4.57}, "Cr3": {"Vzz_1e21_V_per_m2": 5.56, "asymmetry": 0.15, "isotope": "53Cr", "quadrupole_coupling_size_MHz": 20.2, "highest_NQR_line_MHz": 10.1}, "O1": {"Vzz_1e21_V_per_m2": 5.81, "asymmetry": 0.17, "isotope": "17O", "quadrupole_coupling_size_MHz": 3.6, "highest_NQR_line_MHz": 1.07}, "O2": {"Vzz_1e21_V_per_m2": -4.95, "asymmetry": 0.66, "isotope": "17O", "quadrupole_coupling_size_MHz": 3.06, "highest_NQR_line_MHz": 0.858}, "O3": {"Vzz_1e21_V_per_m2": -4.74, "asymmetry": 0.22, "isotope": "17O", "quadrupole_coupling_size_MHz": 2.93, "highest_NQR_line_MHz": 0.872}, "O4": {"Vzz_1e21_V_per_m2": -5.16, "asymmetry": 0.76, "isotope": "17O", "quadrupole_coupling_size_MHz": 3.19, "highest_NQR_line_MHz": 0.879}, "O5": {"Vzz_1e21_V_per_m2": -5.34, "asymmetry": 0.79, "isotope": "17O", "quadrupole_coupling_size_MHz": 3.31, "highest_NQR_line_MHz": 0.905}, "O6": {"Vzz_1e21_V_per_m2": 5.59, "asymmetry": 0.6, "isotope": "17O", "quadrupole_coupling_size_MHz": 3.46, "highest_NQR_line_MHz": 0.978}, "O7": {"Vzz_1e21_V_per_m2": -5.11, "asymmetry": 0.85, "isotope": "17O", "quadrupole_coupling_size_MHz": 3.16, "highest_NQR_line_MHz": 0.857}, "O8": {"Vzz_1e21_V_per_m2": -5.46, "asymmetry": 0.75, "isotope": "17O", "quadrupole_coupling_size_MHz": 3.38, "highest_NQR_line_MHz": 0.932}, "O9": {"Vzz_1e21_V_per_m2": -4.66, "asymmetry": 0.31, "isotope": "17O", "quadrupole_coupling_size_MHz": 2.88, "highest_NQR_line_MHz": 0.849}, "O10": {"Vzz_1e21_V_per_m2": -5.51, "asymmetry": 0.81, "isotope": "17O", "quadrupole_coupling_size_MHz": 3.41, "highest_NQR_line_MHz": 0.932}}}, "structure": {"cell": {"a": 7.405, "b": 17.621, "c": 9.599, "beta": 130.03}, "sites": [["K", "4e", 0.0155, 0.0928, 0.3773], ["K", "4e", 0.4227, 0.2014, 0.941], ["Cr", "4e", 0.0554, 0.7201, 0.5282], ["Cr", "4e", 0.2438, 0.5881, 0.8331], ["Cr", "4e", 0.4161, 0.5029, 0.6524], ["O", "4e", 0.0413, 0.6407, 0.6395], ["O", "4e", 0.0738, 0.6926, 0.3782], ["O", "4e", 0.1364, 0.5657, 0.9263], ["O", "4e", 0.1791, 0.2303, 0.5648], ["O", "4e", 0.1969, 0.5232, 0.4469], ["O", "4e", 0.3154, 0.5063, 0.7823], ["O", "4e", 0.2832, 0.7314, 0.1802], ["O", "4e", 0.3818, 0.0664, 0.7614], ["O", "4e", 0.4724, 0.6382, 0.9669], ["O", "4e", 0.4849, 0.5799, 0.3337]], "relaxed_in": "r²SCAN", "starting_structure": "a measured one from the Crystallography Open Database"}, "ground_state": {"method": "r²SCAN", "program": "dft", "energy_above_hull_meV_per_atom": 17, "magnetic_order": "none"}, "notes_on_the_results": {"notes": ["Where the asymmetry is near 1, Vzz's sign and axis say little."]}, "run_times": {"this_property": ["r²SCAN single point with electric field gradients (60 atoms, 48 k-points): 61 s on 16 vCPUs (AMD EPYC)."]}}